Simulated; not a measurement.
{"formula": "ZrNbSb", "space_group": "Pnma", "property": "Bader charges", "method": {"name": "r²SCAN, with Bader's analysis of the density", "program": "our DFT code", "known_error": "In our tests on over 100 crystals, our DFT code's and VASP's mean charges of an element differed by 0.01 e in the median, and by about 0.3 e at most, in perchlorates, where our DFT code's match a calculation with all the electrons."}, "notes": ["A Bader charge is not an oxidation state: in a salt it's usually smaller, and in an alloy it also counts how the atoms share the space.", "Our own script averages the atoms' charges, and gives any maximum of the density on a bond between two like atoms of a non-metal or metalloid to those atoms.", "Electrons between the atoms, as in an electride, count as an atom's unless the density has a maximum there.", "The values leave out spin–orbit coupling."], "caution": "The crystal's structure or ground state is in some doubt; see the notes after the results.", "structure": {"cell": {"a": 7.368, "b": 3.812, "c": 8.956}, "sites": [["Zr", "4c", 0.0578, 0.25, 0.1689], ["Nb", "4c", 0.1259, 0.25, 0.5611], ["Sb", "4c", 0.2422, 0.25, 0.8618]], "relaxed_in": "r²SCAN", "starting_structure": "a calculated one from the Open Quantum Materials Database"}, "values": {"mean_charges_e": {"Zr": 1.25, "Nb": 0.3, "Sb": -1.56}, "mean_basin_volumes_Å3": {"Zr": 16.6, "Nb": 19.0, "Sb": 27.3}}, "ground_state": {"method": "r²SCAN", "program": "our DFT code", "energy_above_hull_meV_per_atom": 7, "magnetic_order": "none"}, "notes_on_the_results": {"notes": ["The remaining notes are on the crystal's structure and ground state.", "The crystal lies 7 meV per atom above another structure of this formula, one from our own calculations in space group I4/mmm."]}, "run_times": {"this_property": ["Our DFT code, r²SCAN single point with Bader charges (12 atoms, 360 k-points): 16 s on 16 vCPUs (AMD EPYC)."]}}